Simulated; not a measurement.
{"formula": "Ag2CO3", "space_group": "C2/c", "property": "phonon spectrum", "method": {"name": "harmonic phonons by finite displacements in r²SCAN", "program": "Our DFT code for the forces and phonopy 4.13 for the interpolation, with our own scripts for the force constants and sums", "known_error": "In our tests of r²SCAN, 11 of 136 crystals with a measured structure had an imaginary mode, and in 7 crystals whose lowest mode was at 20i to 73i cm⁻¹, VASP's lay within 9 cm⁻¹ of it."}, "notes": ["The force constants are from frozen waves at 6 distinct wavevectors, on a superlattice that is at least 11 Å across.", "The LO–TO splitting is from Born charges and ε∞ found by perturbation theory in our DFT code with r²SCAN.", "The optical frequencies at Γ are without the shift of the longitudinal modes.", "The zone's boundary is listed only where a wave doubles the cell.", "The dispersion's lines are in the reciprocal axes of the conventional cell, and run from Γ up to the wave that doubles the primitive cell. A point with * is interpolated, which is least sure for the lowest branches, and can make a real mode imaginary. At ζ = 0 the longitudinal modes have their shift for that direction. A mode with * that lies below the lowest calculated one may be the interpolation's own error.", "A negative frequency is an imaginary one.", "Wavevectors q are in the reciprocal axes of the conventional cell.", "The remaining notes are on the crystal's structure and ground state.", "r²SCAN puts Cu's and Ag's filled d levels too high, so such a compound's gap is typically 0.8 to 1.5 eV too narrow, and can close."], "caution": "Some of these results are doubtful; see the notes after them.", "structure": {"cell": {"a": 9.43, "b": 5.965, "c": 6.411, "beta": 120.91}, "sites": [["Ag", "8f", 0.1484, 0.0533, 0.237], ["C", "4e", 0, 0.5338, 0.25], ["O", "4e", 0, 0.7482, 0.25], ["O", "8f", 0.1321, 0.4251, 0.3003]], "relaxed_in": "r²SCAN", "starting_structure": "a calculated one from the Open Quantum Materials Database"}, "values": {"has_imaginary_modes": true, "most_imaginary_frequency_cm-1": -27, "most_imaginary_at": "q = (1, 0, 0)", "highest_frequency_cm-1": 1512, "optical_frequencies_at_gamma_cm-1": [27, 31, 49, 58, 67, 74, 79, 86, 106, 110, 112, 144, 151, 167, 169, 188, 198, 239, 241, 271, 272, 695, 695, 718, 718, 788, 813, 1091, 1095, 1356, 1358, 1378, 1399], "highest_longitudinal_frequency_at_gamma_cm-1": 1512, "frequencies_at_zone_boundary_cm-1": {"q = (1, 0, 0)": [-27, -19, 40, 41, 46, 52, 59, 66, 72, 80, 96, 98, 118, 130, 135, 154, 159, 206, 208, 223, 259, 262, 266, 267, 691, 694, 716, 718, 788, 812, 1091, 1091, 1346, 1406, 1417, 1421], "q = (1/2, 1/2, 0)": [-21, 19, 32, 42, 51, 62, 63, 70, 79, 81, 83, 94, 119, 122, 139, 160, 165, 203, 215, 230, 254, 262, 273, 283, 691, 692, 713, 715, 788, 813, 1091, 1093, 1348, 1369, 1398, 1488], "q = (1/2, 1/2, 1/2)": [-15, 14, 41, 49, 55, 63, 66, 74, 79, 90, 92, 94, 115, 124, 159, 164, 166, 175, 219, 220, 260, 261, 274, 279, 691, 692, 714, 714, 802, 802, 1091, 1093, 1348, 1383, 1405, 1448], "q = (0, 0, 1/2)": [11, 11, 30, 30, 56, 56, 72, 72, 84, 84, 103, 103, 112, 112, 159, 159, 174, 174, 182, 182, 240, 240, 274, 274, 695, 695, 718, 718, 802, 802, 1093, 1093, 1360, 1360, 1392, 1392], "q = (1, 0, 1/2)": [17, 17, 35, 35, 43, 43, 64, 64, 81, 81, 101, 101, 122, 122, 161, 161, 173, 173, 210, 210, 262, 262, 266, 266, 693, 693, 717, 717, 801, 801, 1091, 1091, 1384, 1384, 1414, 1414]}, "dispersion_cm-1": {"(ζ, 0, 0)": {"ζ = 0": [0, 0, 0, 27, 31, 49, 65, 67, 74, 79, 90, 106, 110, 112, 144, 166, 169, 188, 198, 202, 239, 241, 271, 284, 695, 695, 717, 718, 788, 813, 1091, 1095, 1356, 1378, 1399, 1450], "ζ = 1/2*": [26, 26, 35, 41, 42, 60, 71, 73, 79, 80, 85, 86, 97, 116, 139, 159, 162, 195, 202, 217, 251, 253, 268, 270, 692, 695, 717, 718, 787, 812, 1091, 1093, 1351, 1397, 1402, 1438], "ζ = 1": [-27, -19, 40, 41, 46, 52, 59, 66, 72, 80, 96, 98, 118, 130, 135, 154, 159, 206, 208, 223, 259, 262, 266, 267, 691, 694, 716, 718, 788, 812, 1091, 1091, 1346, 1406, 1417, 1421]}, "(0, ζ, 0)": {"ζ = 0": [0, 0, 0, 27, 31, 49, 58, 67, 74, 79, 86, 106, 110, 112, 144, 151, 167, 169, 188, 201, 241, 271, 272, 297, 695, 695, 717, 718, 788, 813, 1091, 1095, 1356, 1358, 1378, 1512], "ζ = 1/2*": [-32, -27, 22, 52, 56, 57, 61, 68, 84, 90, 92, 98, 109, 129, 140, 157, 170, 200, 213, 228, 258, 272, 273, 274, 688, 692, 715, 716, 788, 813, 1092, 1093, 1344, 1386, 1391, 1484], "ζ = 7/12*": [-32, -26, 24, 49, 54, 58, 60, 64, 85, 87, 94, 101, 104, 131, 142, 156, 168, 201, 219, 232, 261, 270, 270, 272, 688, 692, 715, 716, 788, 813, 1091, 1093, 1344, 1389, 1397, 1473], "ζ = 1": [-27, -19, 40, 41, 46, 52, 59, 66, 72, 80, 96, 98, 118, 130, 135, 154, 159, 206, 208, 223, 259, 262, 266, 267, 691, 694, 716, 718, 788, 812, 1091, 1091, 1346, 1406, 1417, 1421]}, "(0, 0, ζ)": {"ζ = 0": [0, 0, 0, 27, 31, 49, 67, 74, 79, 85, 106, 110, 112, 128, 144, 154, 169, 183, 188, 198, 239, 241, 271, 276, 695, 695, 717, 718, 792, 813, 1091, 1095, 1356, 1367, 1378, 1399], "ζ = 1/4*": [-9, 11, 30, 31, 46, 47, 66, 72, 83, 86, 105, 105, 114, 119, 154, 158, 165, 181, 181, 194, 239, 241, 272, 275, 695, 695, 718, 718, 795, 810, 1091, 1094, 1357, 1365, 1383, 1398], "ζ = 1/2": [11, 11, 30, 30, 56, 56, 72, 72, 84, 84, 103, 103, 112, 112, 159, 159, 174, 174, 182, 182, 240, 240, 274, 274, 695, 695, 718, 718, 802, 802, 1093, 1093, 1360, 1360, 1392, 1392]}}, "density_of_states": {"bin_width_cm-1": 100, "percent_of_modes": [30, 19, 16, 0, 0, 0, 6, 8, 3, 0, 6, 0, 0, 7, 4, 0], "percent_imaginary": 1.9}, "mean_frequency_cm-1": null, "zero_point_energy_meV_per_atom": null, "vibrational_entropy_J_per_K_mol_atoms": null, "isochoric_heat_capacity_J_per_K_mol_atoms": null}, "ground_state": {"method": "r²SCAN", "program": "our DFT code", "energy_above_hull_meV_per_atom": 51, "magnetic_order": "none"}, "notes_on_the_results": {"notes": ["There are imaginary modes at 3 of the 6 wavevectors that were calculated. The lowest calculated mode is 27i cm⁻¹ at the zone-boundary point q = (1, 0, 0). It has 73% of its kinetic energy on Ag and 27% on O. O moves furthest. So the crystal would distort at 0 K, unless zero-point motion prevents it. Heat can make such a structure stable, which harmonic phonons can't show.", "The sums over the modes don't count as values, since they need every mode to be real. With every imaginary mode, which is 1.9% of all, taken as a real one of the same size, the sums over the zone give a mean frequency of 424 cm⁻¹, a zero-point energy of 78.9 meV per atom, and at 298 K an entropy of 29.8 and a heat capacity of 17.9 J/(K·mol of atoms). The lowest gap in the spectrum runs from 297 to 688 cm⁻¹.", "The remaining notes are on the crystal's structure and ground state.", "The crystal lies 51 meV per atom above another structure of this formula, a measured one (COD 1007035) in space group P2_1/m."]}, "run_times": {"this_property": ["Our DFT code, r²SCAN single point, 85 runs: from 15 s (12 atoms, 384 k-points) to 1.7 min (24 atoms, 192 k-points) on 16 vCPUs, summing to 63 min.", "Our DFT code, r²SCAN DFPT permittivity and Born charges with their ground state (12 atoms, 144 k-points, further k-points of its own for the field's response): 90 s on 16 vCPUs (Intel Xeon).", "phonopy, phonon spectrum and thermal properties from given force constants (12 atoms): 4 s on 4 vCPUs (AMD EPYC).", "phonopy, phonon density of states from given force constants (12 atoms): 2 s on 4 vCPUs (AMD EPYC).", "phonopy, phonon dispersion from given force constants (12 atoms): 1 s on 4 vCPUs (AMD EPYC).", "Together these used 17 vCPU-hours."]}}